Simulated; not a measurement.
{"formula": "Ba5Bi2O10", "space_group": "Cc", "property": "point defect", "of": {"defect": "interstitial Ba"}, "method": {"name": "HSE06 supercell at one k-point, with the atoms held where r²SCAN left them after a search in PBEsol, and corrected for its size", "program": "VASP 6.6.1, with our DFT code for the band gap and the permittivities, and pydefect 0.10.1 for the correction"}, "notes": ["Charges from +2 to 0 were calculated, in a supercell of 102 atoms whose images lie 10.8 Å apart. There, at one mean-value k-point, away from Γ, VASP relaxed seven defect structures with PBEsol, and then, with r²SCAN, the best at each charge that the defect held. A relaxation stops, often at its first step in the second functional, once it is predicted to gain under 4 meV more in the first or 8 meV in the second, and that gain is counted. One that runs out of steps may have up to 50 meV left. The size correction (after Kumagai and Oba) uses a static permittivity of 18 to 23 by axis.", "Only its likeliest places were calculated, so a lower one may have been missed. Only the nearest neighbours are listed, so longer bonds may be left out.", "In such a compound of Bi, HSE06's gap may be too wide as well as too narrow, and the levels' depths err with it.", "The remaining notes are on the crystal's structure and ground state.", "The gap in r²SCAN is typically 20 to 30% too narrow, by our tests."], "caution": "Some of these results are doubtful; see the notes after them.", "values": {"host_band_gap_eV": 2.79, "stable_charges": [2, 0], "further_charges_may_be_stable": true, "transition_levels": [{"charges": "+2/0", "above_valence_band_eV": 1.82, "below_conduction_band_eV": 0.96}]}, "structure": {"cell": {"a": 6.254, "b": 10.869, "c": 18.474, "beta": 88.55}, "sites": [["Ba", "4a", 0, 0.0088, 0], ["Ba", "4a", 0.0223, 0.0145, 0.7442], ["Ba", "4a", 0.0226, 0.3175, 0.8951], ["Ba", "4a", 0.0475, 0.3409, 0.3507], ["Ba", "4a", 0.505, 0.1685, 0.6235], ["Bi", "4a", 0.0241, 0.3473, 0.7042], ["Bi", "4a", 0.4951, 0.1716, 0.0416], ["O", "4a", 0.0899, 0.4811, 0.2439], ["O", "4a", 0.182, 0.2136, 0.4779], ["O", "4a", 0.2532, 0.3829, 0.6112], ["O", "4a", 0.2119, 0.2353, 0.0032], ["O", "4a", 0.2562, 0.2541, 0.7586], ["O", "4a", 0.2699, 0.1843, 0.2745], ["O", "4a", 0.3157, 0.067, 0.1256], ["O", "4a", 0.4463, 0.4184, 0.3729], ["O", "4a", 0.5182, 0.0174, 0.9781], ["O", "4a", 0.4655, 0.3077, 0.132]], "relaxed_in": "r²SCAN", "starting_structure": "a guess, made by putting other elements into another crystal's structure, and relaxing or resizing it with learned potentials"}, "ground_state": {"method": "r²SCAN", "program": "our DFT code", "energy_above_hull_meV_per_atom": 5, "magnetic_order": "none"}, "notes_on_the_results": {"notes": ["VASP then ran HSE06 on three of the defect's structures and on the perfect cell, with the atoms held. Those are the states that were stable in r²SCAN or might become so, and the hybrid hasn't tested any other charge. The valence-band top is the perfect cell's highest level, moved by r²SCAN's step from its k-point to the true top, and the gap of 2.8 eV is HSE06's by our DFT code. These values leave out spin–orbit coupling, which widens the ground state's gap by 0.02 eV.", "As the Fermi level rises through the gap, the defect's charge goes from +2 to 0. (+2/0) lies 1.82 eV above the valence-band top and 0.96 eV below the conduction-band bottom. It takes more than one electron at once (negative U), and there the charge +1 lies 0.16 eV higher. No negative state was found to be stable in the gap.", "Counting from the valence-band top, the study from r²SCAN's energies, in the same gap, has (+2/0) at 1.88 eV.", "At a charge of +2, it has 4 O at 2.32 to 2.76 Å, and 3 O atoms have moved 0.7 to 0.8 Å off their sites. At a charge of 0, it has 4 O at 2.34 to 2.78 Å, and one Ba atom has moved 0.8 Å away from it.", "No run was made at a negative charge, since the search stops where PBEsol shows no level of the defect's own for more electrons, so such a state isn't ruled out.", "The remaining notes are on the crystal's structure and ground state.", "The crystal's relaxation moved far from the starting structure."], "on_the_method": {"known_error": "This sort of defect wasn't checked systematically, but donors' levels deeper than 0.1 eV were 0.3 eV from measured ones on average, and anion vacancies' 0.5 eV."}}, "run_times": {"this_property": ["Our DFT code, r²SCAN single point (34 atoms, 16 k-points): 43 s on 4 vCPUs (Intel Xeon).", "Our DFT code, HSE06 single point with band energies (34 atoms, 16 k-points, bands at 1 k-point): 4.3 min on 32 vCPUs (Intel Xeon).", "Our DFT code, r²SCAN single point with band energies (34 atoms, 30 k-points, bands at 4 k-points): 26 s on 16 vCPUs (Intel Xeon).", "Our DFT code, r²SCAN DFPT Γ-point phonons, permittivity and Born charges with their ground state (34 atoms, 30 k-points, further k-points of its own for the field's response): 3.1 min on 16 vCPUs (AMD EPYC).", "pydefect, finite-size charge corrections, 9 runs: 2 to 4 s each on 4 vCPUs, summing to 28 s.", "Its runs, timed or not, include those on the perfect crystal, and the semilocal search for the defect's structures."]}}